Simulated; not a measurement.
{"formula": "Cs2AgF4", "space_group": "I4/mmm", "property": "orbital make-up of the electronic states", "method": {"name": "r²SCAN, with Löwdin's projections of the states", "program": "our DFT code", "known_error": "In our tests on 61 crystals, our DFT code and VASP agreed within 0.05 eV on a centre and 1 point on a share nine times in ten, but another choice of orbitals often changes a share by 10 to 60% of itself, and typically moves a centre by 0.1 eV, or by 0.3 for an early metal's d and 0.7 for a metal's p."}, "notes": ["Our DFT code projects the states on free atoms' orbitals, made orthogonal by Löwdin's method, and our own script averages over energy, so counts and shares are approximate.", "A shell's centre is the mean energy of the middle 80% of its filled states, over all its element's atoms, and its marks are the means around their 10% and 90% points. Its count includes its share of the bonds, so a formally empty shell has one too.", "What a shell has below the lowest energy that is counted, as in the 2s bands of N, O and F, is left out, so its count can be short.", "Energies are from the Fermi level, and states are counted down to −12 eV, or −17 for Cs 5p. A shell may have gaps between its marks, so its centre is a mean and needn't be a level. Weight in a distant band can pull a mark far out, and the centre too.", "Densities of states are of both spins, and are converged to about 5%, except beside narrow peaks and in dips. Those at the Fermi level are averaged over about 0.1 eV, so beside a steep edge they take in its tail.", "The empty d shell of Cs isn't projected on, though those of Ca, Sr and Ba are. So the other atoms' figures take in part of that weight, and can read up to about a fifth higher than they would beside one of those three.", "The rest of the states lies in shells that aren't named, such as most elements' outer s, or in no orbital, as between the atoms. Most metals' empty p shells aren't projected on, so their neighbours' counts and shares take in part of that weight.", "These states are calculated without spin–orbit coupling, which would split Cs 5p.", "The remaining notes are on the crystal's structure and ground state.", "A real form can lie above another if it is made at high pressure or temperature. DFT can also misrank two forms, as r²SCAN puts rutile above anatase, and hcp Co above bcc.", "Without a U, r²SCAN can turn an insulating oxide or halide with moments into a metal.", "r²SCAN can give a metal moments that are too large, or that the real one lacks, and can choose the wrong order."], "caution": "The crystal's structure or ground state is in some doubt; see the notes after the results.", "structure": {"cell": {"a": 4.501, "c": 14.425}, "sites": [["Cs", "4e", 0, 0, 0.3564], ["Ag", "2a", 0, 0, 0], ["F", "4c", 0, 0.5, 0], ["F", "4e", 0, 0, 0.1485]], "relaxed_in": "r²SCAN", "starting_structure": "a calculated one from the Materials Project"}, "values": {"filled_shells": {"Cs 5p": {"electrons_per_atom": 5.9, "centre_eV": -7.02, "lower_mark_eV": -7.4, "upper_mark_eV": -5.9}, "Ag 4d": {"electrons_per_atom": 9.4, "centre_eV": -2.98, "lower_mark_eV": -5.1, "upper_mark_eV": -1.1}, "F 2p": {"electrons_per_atom": 5.7, "centre_eV": -3.28, "lower_mark_eV": -5.1, "upper_mark_eV": -1.9}}, "states_at_the_fermi_level_per_eV_per_atom": 0.12, "mean_states_per_eV_per_atom_in_ranges_from_the_fermi_level": {"−1.5 to 0 eV": 0.22, "−0.3 to 0 eV": 0.14, "0 to 0.3 eV": 0.13, "0 to 1.5 eV": 0.095}, "shares_at_the_fermi_level_percent": {"Ag 4d": 58, "F 2p": 39, "the rest": 3}, "states_at_the_fermi_level_per_eV_per_atom_of_its_element": {"Ag 4d": 0.46, "F 2p": 0.079}}, "ground_state": {"method": "r²SCAN", "program": "our DFT code", "energy_above_hull_meV_per_atom": 12, "magnetic_order": "ferromagnetic", "kind_of_order_is_decided_in_this_method": false}, "notes_on_the_results": {"notes": ["Within 1.5 eV of the Fermi level the density of states, per eV and atom and averaged over about 0.1 eV, is highest (0.34) at +0.60 eV. It stays above half of that from +0.33 to +0.68 eV. Within 1.5 eV of the Fermi level it is lowest (0.000) at the upper end of that range.", "The remaining notes are on the crystal's structure and ground state.", "The crystal lies 12 meV per atom above another structure of this formula, one from the Materials Project in space group Cmce.", "The magnetic order is undecided, since the lowest states are too close to rank with confidence.", "The Ag ions lie on a symmetry axis and, by a rough count from the net moment, may have their d level partly filled, and no run started from a Jahn–Teller distortion that alternates from ion to ion. So r²SCAN could have missed a gap that needs such a distortion, or an order of the orbitals or charges."]}, "run_times": {"this_property": ["Our DFT code, r²SCAN single point with density of states (7 atoms, 8×8×8 k-mesh, 15×15×15 k-mesh for the density of states, spin-polarised): 29 s on 16 vCPUs (AMD EPYC)."]}}